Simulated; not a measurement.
{"material": "amorphous Sc₂O₃", "defect": "Cl in place of O", "method": "These results are calculated by density functional theory, in the hybrid HSE06 unless a key names another functional. The film is modelled by 6 periodic cells, with no surface, which were chosen from 11 for a low energy and a wide gap. First the learned potential PET-MAD-S 1.6 quenched them from the melt at about 300 K/ps, with springs to keep hot anions from pairing. r²SCAN then aged each by keeping whichever of over 100 local disturbances lowered it, and r²SCAN+rVV10 relaxed it to zero stress. Plain r²SCAN then relaxed its atoms once more. Each site is a random O atom of a cell. The film only relaxes about the defect, and isn't melted or annealed with it, so an impurity that was there during growth may be bonded otherwise. Our plane-wave PAW DFT code relaxed each charge at fixed volume and spin, first in r²SCAN (500 eV) from distorted starts and from the neighbouring charges' structures, and then in HSE06 (450 eV) from the best of those, at Γ. Spin–orbit coupling and zero-point motion are left out. Charged cells have Kumagai and Oba's correction, and vertical levels that of Gake et al., both in our own code, with the film's dielectric constants from perturbation theory in r²SCAN, at Γ in one to three of its cells.", "known_error": "In our tests, mostly on vacancies, H and main-group guests in oxides and nitrides, a site's thermodynamic level in HSE06 moved by 0.05 eV in VASP at the same structures (root mean square), by 0.2 in a cell four times as large, and by 0.2 with 60% more starts, which moved a mean of six sites by 0.1. Most hardly moved, and a few by 1 eV or more. Those starts moved HSE06's vertical levels by 0.4 eV, and formation energies in both HSE06 and r²SCAN by 0.2, apart from two sites in Si₃N₄. Where we compared them, HSE06's gaps of such cells lay from about 1.5 eV under measured ones (SiO₂ and AlN) to about 1 over (Nb₂O₅), so whether a level near an edge is in a real film's gap isn't settled.", "check_against_measurements": "In HSE06, eleven vertical levels in amorphous oxides were 0.9 eV from measured absorption, photoemission and detrapping energies (root mean square), which misses our bar of 0.6, though an absorption also has the attraction that these leave out. The error in a change was 1.2 eV, against 2.1 for predicting none. HSE06's thermodynamic levels in two silicate glasses failed against redox potentials in melts: under 80% of pairs were in order, and changes were worse than predicting none. A melt compensates each charge and these cells don't, and the errors follow the defect's charge, by about 1 eV for each unit.", "definitions": "A level is the Fermi level at which two relaxed charges are equal in energy, whatever barrier lies between them. A vertical level keeps the atoms of its first charge, and has no attraction between electron and hole. Each method's edges are its own highest filled and lowest empty levels of the same cell with nothing added. They can be tail states, and they and the film's own traps can lie on the miscoordinated atoms that a fast quench leaves. U is the level at which a charge gains an electron less that at which it loses one. It is given only at sites where every carrier is on or beside the defect, so its mean needn't be the difference of the mean levels. A carrier counts as spread if under about half of it lies in a sphere of 15 atoms' volume. So small a cell can't hold a shallow, hydrogen-like state. A state with no unpaired electron is spin-restricted. Each method has its own state of each charge, which is the lowest that it found, except that one with a spread carrier has to be 0.7 eV lower to count, and one with a carrier trapped elsewhere 0.5 eV. Charges that weren't tried can be lower, as the film itself can trap further carriers. A bond is any contact within 0.45 Å of the covalent radii's sum that no third atom bridges at over 80°. Formation energies have the Fermi level at the method's own valence edge, and exchange atoms with Cl₂ molecules and O₂ molecules. They leave out what the glass itself gained, where undoing the defect shows a gain. An atom's spin or share is that in its Voronoi cell.", "charges_tried": ["+1", "0", "−1"], "site": "4 of 6", "place_angstrom": [5.38, 1.63, 0.07], "bonds_of_the_O_that_was_there_in_r2scan": "Sc at 2.01, Sc at 2.05, Sc at 2.08, Sc at 2.17 Å", "the_host_cells_atoms_by_number_of_bonds_in_r2scan": {"O": {"3": 13, "4": 43, "5": 7}, "Sc": {"5": 8, "6": 32, "7": 2}}, "structure_before_relaxing_made_from_the_r2scan_host": {"lattice_angstrom": [[11.027, -0.122, -0.189], [-0.12, 10.62, 0.17], [-0.19, 0.171, 10.776]], "positions_angstrom": {"O1": [2.89, 3.08, 10.77], "O2": [1.71, 7.63, 6.31], "O3": [9.1, 9.19, 2.52], "O4": [2.95, 7.36, 9.34], "O5": [10.65, 0.15, 7.75], "O6": [8.34, 1.77, 1.38], "O7": [5.42, 10.42, 2.35], "O8": [8.6, 3.64, 9.01], "O9": [4.48, 5.34, 0.27], "O10": [9.45, 4.36, 0.92], "O11": [4.14, 10.11, 10.25], "O12": [6.62, 3.95, 1.01], "O13": [6.63, 7.41, 5.62], "O14": [5.94, 8.07, 9.3], "O15": [0.76, 5.6, 4.47], "O16": [7.19, 2.51, 3.78], "O17": [2.58, 1.16, 2.16], "O18": [5.64, 10.41, 7.6], "O19": [5.43, 2.51, 8.28], "O20": [4.78, 2.36, 5.37], "O21": [0.58, 3.05, 1.67], "O22": [3.97, 7.84, 4.57], "O23": [7.42, 6.65, 0.58], "O24": [2.36, 10.09, 7.26], "O25": [10.72, 2.45, 6.21], "O26": [9.4, 1.03, 9.89], "O27": [2.3, 2.55, 6.88], "O28": [0.96, 5.65, 10.34], "O29": [1.84, 0.39, 9.85], "O30": [2.12, 5.39, 2.17], "O31": [0.4, 8.61, 9.09], "O32": [4.26, 7.55, 1.46], "O33": [9.73, 8.74, -0.01], "O34": [9.16, 7.34, 4.22], "O35": [3.1, 5.13, 5.84], "O36": [6.96, 10.06, 10.73], "O37": [10.52, 9.24, 5.62], "O38": [3.54, 4.68, 8.58], "O39": [1.35, 8.22, 3.77], "O40": [11.09, 0.06, 1.25], "O41": [9.83, 6.76, 6.66], "O42": [10.41, 6.72, 1.72], "O43": [6.25, 4.98, 9.05], "O44": [6.51, 7.95, 2.59], "O45": [0.88, 5.03, 7.56], "O46": [1.72, 0.42, 4.64], "O47": [4.54, 7.12, 7.3], "O48": [4.6, 2.7, 2.71], "O49": [0.0, 3.03, 9.31], "O50": [5.93, 4.58, 6.08], "O51": [9.88, 0.93, 3.95], "O52": [4.34, 10.42, 4.97], "O53": [9.8, 3.81, 3.63], "O54": [8.12, 8.81, 7.96], "O55": [1.45, 8.19, 0.75], "O56": [7.37, 5.39, 3.35], "O57": [1.94, 3.0, 3.96], "O58": [8.65, 4.44, 6.41], "O59": [4.61, 5.44, 3.57], "O60": [9.11, 6.43, 9.35], "O61": [7.87, 1.87, 6.7], "O62": [7.07, 10.08, 5.03], "Sc63": [2.46, 9.35, 9.08], "Sc64": [-0.14, 10.44, 10.15], "Sc65": [5.54, 8.98, 0.95], "Sc66": [8.99, 9.73, 4.45], "Sc67": [4.95, 6.31, 5.55], "Sc68": [5.68, 6.03, 1.89], "Sc69": [2.48, 6.34, 7.51], "Sc70": [3.37, 0.88, 0.34], "Sc71": [5.64, 3.76, 4.16], "Sc72": [2.7, 3.39, 2.0], "Sc73": [1.22, 3.93, 5.71], "Sc74": [6.25, 1.68, 1.88], "Sc75": [0.05, 4.94, 2.54], "Sc76": [2.6, 6.38, 3.9], "Sc77": [10.13, 2.63, 0.06], "Sc78": [8.93, -0.09, 0.85], "Sc79": [6.15, 0.87, 5.85], "Sc80": [5.58, 9.08, 4.0], "Sc81": [7.86, 8.22, 9.87], "Sc82": [9.63, 1.86, 7.99], "Sc83": [1.66, 4.04, 9.36], "Sc84": [8.2, 3.71, 2.39], "Sc85": [0.03, 7.37, 5.23], "Sc86": [7.08, 3.67, 7.59], "Sc87": [2.77, 6.6, 0.54], "Sc88": [10.04, 8.7, 7.46], "Sc89": [0.25, 8.77, 2.19], "Sc90": [6.23, 8.53, 7.34], "Sc91": [-0.27, 7.25, 10.59], "Sc92": [9.09, 2.5, 4.99], "Sc93": [2.58, 9.24, 5.36], "Sc94": [3.46, 1.41, 4.06], "Sc95": [4.05, 3.46, 6.97], "Sc96": [4.89, 3.71, 10.18], "Sc97": [5.78, 0.57, 9.27], "Sc98": [9.92, 5.15, 7.85], "Sc99": [8.43, 7.24, 2.36], "Sc100": [8.11, 6.07, 5.29], "Sc101": [7.8, 5.11, 10.37], "Sc102": [4.82, 6.47, 9.22], "Sc103": [1.11, 0.87, 6.58], "Sc104": [0.62, 1.41, 3.02], "Cl105": [5.38, 1.63, 0.07]}}, "gap_in_hse06_ev": 5.51, "gap_in_r2scan_ev": 4.25, "levels": [{"charges": "+1/0", "above_valence_edge_in_hse06_ev": 4.69, "below_conduction_edge_in_hse06_ev": 0.82, "above_valence_edge_in_r2scan_ev": 3.82, "notes_on_hse06": ["Here a carrier lies mainly on the film's atoms beyond the defect's first neighbours at charge 0, in a trap that the film has anyway or that the defect made."]}, {"charges": "0/−1", "above_valence_edge_in_hse06_ev": 5.18, "below_conduction_edge_in_hse06_ev": 0.34, "above_valence_edge_in_r2scan_ev": 4.07, "notes_on_hse06": ["Here a carrier lies mainly on the film's atoms beyond the defect's first neighbours at charge 0 and −1, in a trap that the film has anyway or that the defect made."]}], "states_in_hse06": [{"charge": "+1", "unpaired_electrons": 0, "lowest_of_the_charges_tried_at_fermi_levels": "below 4.69 eV", "formation_energy_in_hse06_ev": -0.73, "formation_energy_in_r2scan_ev": -0.04, "correction_included_in_hse06_ev": 0.13, "bonds_of_the_added_Cl": "Sc at 2.53, Sc at 2.54, Sc at 2.96, Sc at 3.11 Å", "unpaired_electrons_tried_in_either_method": [0], "starts": {"HSE06": 1, "r²SCAN": 13}, "largest_force_ev_per_angstrom": 0.023, "relaxed_positions_of_atoms_that_moved_over_0.15_angstrom": {"O1": [3.14, 2.78, 10.17], "O2": [1.38, 7.9, 6.54], "O3": [9.32, 9.49, 2.45], "O4": [3.39, 7.56, 9.61], "O5": [10.82, 0.51, 7.57], "O6": [7.91, 1.5, 1.87], "O7": [5.38, 10.36, 2.65], "O8": [8.53, 3.86, 8.47], "O9": [4.78, 5.43, 0.22], "O10": [9.2, 3.81, 0.54], "O11": [3.88, 10.48, 10.79], "O12": [6.24, 3.64, 1.54], "O13": [6.44, 7.4, 5.54], "O14": [6.59, 7.43, 8.6], "O15": [0.37, 5.64, 4.45], "O16": [7.04, 2.31, 4.12], "O17": [1.96, 0.48, 2.51], "O18": [5.89, 10.22, 7.66], "O19": [5.2, 2.16, 7.37], "O20": [4.46, 2.75, 4.72], "O21": [0.89, 3.26, 1.62], "O22": [3.83, 8.04, 4.5], "O23": [7.59, 6.45, 0.53], "O24": [3.05, 10.09, 8.17], "O25": [10.43, 3.12, 6.34], "O27": [2.03, 2.82, 7.13], "O28": [1.33, 5.79, 10.07], "O29": [1.23, 0.15, 10.6], "O30": [2.3, 5.6, 2.39], "O31": [0.62, 8.49, 9.11], "O32": [4.29, 7.55, 1.65], "O33": [9.95, 8.68, 0.12], "O34": [9.16, 7.52, 3.98], "O35": [2.97, 4.96, 5.36], "O36": [7.07, 9.44, 11.04], "O37": [10.32, 9.16, 5.63], "O38": [3.45, 4.97, 8.29], "O39": [1.01, 8.5, 3.43], "O40": [10.59, 0.83, 1.33], "O41": [9.58, 6.59, 6.45], "O42": [10.32, 6.34, 1.5], "O43": [6.14, 4.59, 9.19], "O45": [0.88, 5.31, 7.51], "O46": [2.1, 0.16, 5.4], "O47": [3.96, 7.36, 7.15], "O48": [3.96, 2.24, 2.2], "O49": [-0.06, 3.29, 9.24], "O50": [5.5, 4.76, 6.35], "O51": [10.22, 1.05, 4.52], "O52": [4.55, 10.5, 5.21], "O53": [9.9, 3.39, 3.29], "O54": [8.76, 9.04, 8.21], "O55": [1.76, 8.03, 0.92], "O56": [7.5, 5.24, 3.28], "O57": [1.73, 2.75, 4.34], "O58": [7.92, 4.36, 5.75], "O59": [4.86, 5.32, 3.57], "O60": [9.41, 6.35, 9.28], "O62": [7.25, 9.95, 5.27], "Sc63": [2.39, 9.31, 9.96], "Sc64": [-0.53, 10.3, 9.66], "Sc65": [5.48, 9.12, 1.14], "Sc66": [9.09, 9.89, 4.39], "Sc67": [4.49, 6.39, 5.51], "Sc68": [5.95, 6.04, 1.94], "Sc69": [2.16, 6.77, 8.05], "Sc70": [2.92, 1.16, 0.77], "Sc71": [6.18, 4.08, 4.5], "Sc72": [3.26, 4.03, 3.45], "Sc73": [1.07, 4.32, 5.75], "Sc74": [6.0, 1.68, 2.43], "Sc75": [0.21, 4.99, 2.57], "Sc76": [2.66, 7.57, 2.9], "Sc77": [10.6, 2.47, 0.08], "Sc78": [8.71, 0.09, 0.79], "Sc80": [5.71, 8.98, 4.18], "Sc81": [7.99, 8.1, 9.87], "Sc82": [9.52, 2.03, 8.01], "Sc83": [1.82, 3.89, 8.96], "Sc84": [8.2, 3.51, 2.18], "Sc85": [0.08, 7.58, 4.89], "Sc86": [6.83, 3.59, 7.47], "Sc87": [3.01, 6.3, 0.45], "Sc88": [10.4, 8.25, 7.3], "Sc89": [0.47, 9.7, 1.88], "Sc90": [7.02, 8.72, 7.11], "Sc91": [-0.07, 7.2, 10.7], "Sc92": [8.96, 2.67, 5.04], "Sc93": [3.04, 9.23, 6.29], "Sc94": [3.25, 1.06, 4.06], "Sc95": [3.85, 3.53, 6.63], "Sc96": [4.91, 3.72, 10.61], "Sc97": [4.69, 0.55, 8.6], "Sc98": [9.96, 5.03, 7.68], "Sc99": [8.69, 7.58, 2.05], "Sc100": [8.09, 6.28, 5.03], "Sc101": [7.98, 5.09, 10.06], "Sc102": [4.93, 6.34, 8.84], "Sc103": [0.78, 1.33, 6.23], "Sc104": [0.31, 1.93, 3.09], "Cl105": [6.53, 1.51, -0.64]}}, {"charge": "0", "unpaired_electrons": 1, "carriers": "some trapped elsewhere in the film", "lowest_of_the_charges_tried_at_fermi_levels": "above 4.69 eV and below 5.18 eV", "formation_energy_in_hse06_ev": 3.96, "formation_energy_in_r2scan_ev": 3.79, "bonds_of_the_added_Cl": "Sc at 2.54, Sc at 2.56, Sc at 2.91, Sc at 2.99 Å", "atoms_with_most_spin": [{"atom": "Sc71", "spin": 0.25, "from_the_added_atom_angstrom": 5.8, "bonds": "O at 2.02, O at 2.09, O at 2.11, O at 2.12, O at 2.16, O at 2.36 Å"}, {"atom": "Sc86", "spin": 0.25, "from_the_added_atom_angstrom": 3.5, "bonds": "O at 2.06, O at 2.12, O at 2.13, O at 2.18, O at 2.18, O at 2.19 Å"}, {"atom": "Sc79", "spin": 0.22, "from_the_added_atom_angstrom": 4.4, "bonds": "O at 2.13, O at 2.14, O at 2.14, O at 2.20, O at 2.21, O at 2.40, O at 2.53 Å"}], "other_minima": [{"uncorrected_energy_over_this_in_hse06_ev": 0.21, "unpaired_electrons": 1}], "unpaired_electrons_tried_in_either_method": [1], "starts": {"HSE06": 4, "r²SCAN": 23}, "largest_force_ev_per_angstrom": 0.022, "relaxed_positions_of_atoms_that_moved_over_0.15_angstrom": {"O1": [3.16, 2.79, 10.23], "O2": [1.31, 8.0, 6.53], "O3": [9.28, 9.43, 2.49], "O4": [3.38, 7.55, 9.61], "O5": [10.83, 0.35, 7.52], "O6": [7.97, 1.41, 1.96], "O7": [5.4, 10.36, 2.64], "O8": [8.63, 3.82, 8.53], "O9": [4.79, 5.42, 0.25], "O10": [9.21, 3.73, 0.61], "O11": [3.88, 10.46, 10.83], "O12": [6.28, 3.6, 1.49], "O13": [6.42, 7.5, 5.55], "O14": [6.53, 7.54, 8.56], "O15": [0.49, 5.65, 4.47], "O16": [7.13, 2.36, 4.08], "O17": [1.98, 0.48, 2.54], "O18": [5.9, 10.3, 7.66], "O19": [5.18, 2.22, 7.54], "O20": [4.51, 2.71, 4.84], "O21": [0.91, 3.24, 1.66], "O22": [3.82, 8.06, 4.5], "O23": [7.58, 6.4, 0.54], "O24": [3.05, 10.09, 8.19], "O25": [10.49, 3.11, 6.41], "O27": [2.07, 2.85, 7.17], "O28": [1.33, 5.77, 10.09], "O29": [1.24, 0.14, 10.65], "O30": [2.33, 5.56, 2.4], "O31": [0.62, 8.49, 9.09], "O32": [4.29, 7.53, 1.67], "O33": [9.96, 8.67, 0.14], "O34": [9.26, 7.17, 3.8], "O35": [3.01, 4.96, 5.42], "O36": [7.09, 9.37, 11.07], "O37": [10.15, 9.19, 5.39], "O38": [3.43, 4.98, 8.34], "O39": [1.02, 8.48, 3.42], "O40": [10.59, 0.78, 1.42], "O41": [9.54, 6.83, 6.43], "O42": [10.34, 6.28, 1.41], "O43": [6.19, 4.62, 9.21], "O44": [6.64, 7.87, 2.67], "O45": [0.77, 5.35, 7.55], "O46": [2.07, 0.18, 5.43], "O47": [3.88, 7.36, 7.14], "O48": [3.97, 2.23, 2.29], "O50": [5.54, 4.89, 6.47], "O51": [10.27, 1.16, 4.57], "O52": [4.53, 10.5, 5.24], "O53": [9.94, 3.44, 3.33], "O54": [8.77, 9.09, 8.24], "O55": [1.76, 8.0, 0.92], "O56": [7.45, 5.15, 3.35], "O57": [1.77, 2.76, 4.4], "O58": [8.12, 4.51, 5.92], "O59": [4.86, 5.3, 3.62], "O60": [9.34, 6.34, 9.27], "O62": [7.21, 10.05, 5.23], "Sc63": [2.4, 9.31, 9.98], "Sc64": [-0.52, 10.28, 9.71], "Sc65": [5.49, 9.08, 1.17], "Sc66": [8.99, 10.2, 4.3], "Sc67": [4.51, 6.42, 5.52], "Sc68": [5.96, 5.99, 1.98], "Sc69": [2.07, 6.82, 8.06], "Sc70": [2.94, 1.17, 0.81], "Sc71": [6.19, 4.05, 4.65], "Sc72": [3.29, 4.03, 3.5], "Sc73": [1.12, 4.35, 5.81], "Sc74": [6.03, 1.67, 2.41], "Sc75": [0.23, 4.99, 2.59], "Sc76": [2.67, 7.53, 2.92], "Sc77": [10.61, 2.4, 0.14], "Sc78": [8.7, 0.02, 0.8], "Sc79": [6.17, 1.12, 5.91], "Sc80": [5.7, 9.03, 4.21], "Sc81": [7.97, 8.04, 9.81], "Sc82": [9.56, 2.02, 8.05], "Sc83": [1.81, 3.9, 9.03], "Sc84": [8.2, 3.47, 2.27], "Sc85": [0.02, 7.57, 4.86], "Sc86": [6.88, 3.59, 7.48], "Sc87": [3.03, 6.28, 0.46], "Sc88": [10.45, 8.57, 7.17], "Sc89": [0.49, 9.68, 1.91], "Sc90": [7.06, 8.86, 7.09], "Sc91": [-0.08, 7.17, 10.65], "Sc92": [9.02, 2.76, 5.11], "Sc93": [3.05, 9.25, 6.3], "Sc94": [3.27, 1.07, 4.11], "Sc95": [3.9, 3.59, 6.74], "Sc96": [4.95, 3.73, 10.58], "Sc97": [4.71, 0.55, 8.63], "Sc98": [9.78, 5.16, 7.5], "Sc99": [8.7, 7.55, 1.99], "Sc100": [8.05, 6.36, 5.01], "Sc101": [8.03, 5.02, 10.11], "Sc102": [4.92, 6.36, 8.79], "Sc103": [0.83, 1.39, 6.28], "Sc104": [0.37, 1.95, 3.13], "Cl105": [6.53, 1.44, -0.52]}}, {"charge": "−1", "unpaired_electrons": 0, "carriers": "some trapped elsewhere in the film", "lowest_of_the_charges_tried_at_fermi_levels": "above 5.18 eV", "formation_energy_in_hse06_ev": 9.14, "formation_energy_in_r2scan_ev": 7.86, "correction_included_in_hse06_ev": 0.07, "bonds_of_the_added_Cl": "Sc at 2.54, Sc at 2.57, Sc at 2.90, Sc at 2.92 Å", "trapped_pairs": [{"what": "a pair of electrons", "mainly_on": [{"atom": "Sc71", "share": 0.2, "from_the_added_atom_angstrom": 5.8, "bonds": "O at 2.02, O at 2.10, O at 2.15, O at 2.17, O at 2.19, O at 2.39 Å"}, {"atom": "Sc79", "share": 0.19, "from_the_added_atom_angstrom": 4.4, "bonds": "O at 2.15, O at 2.17, O at 2.21, O at 2.23, O at 2.28, O at 2.40, O at 2.48 Å"}, {"atom": "Sc86", "share": 0.19, "from_the_added_atom_angstrom": 3.5, "bonds": "O at 2.09, O at 2.14, O at 2.16, O at 2.19, O at 2.20, O at 2.21 Å"}]}], "other_minima": [{"uncorrected_energy_over_this_in_hse06_ev": -0.17, "unpaired_electrons": 2, "carriers": "some away from the defect"}], "unpaired_electrons_tried_in_either_method": [0, 2], "starts": {"HSE06": 4, "r²SCAN": 38}, "largest_force_ev_per_angstrom": 0.026, "relaxed_positions_of_atoms_that_moved_over_0.15_angstrom": {"O1": [3.15, 2.79, 10.23], "O2": [1.29, 8.02, 6.51], "O3": [9.27, 9.42, 2.48], "O4": [3.39, 7.54, 9.59], "O5": [10.85, 0.34, 7.51], "O6": [8.0, 1.39, 1.96], "O7": [5.41, 10.36, 2.62], "O8": [8.65, 3.82, 8.53], "O9": [4.78, 5.4, 0.28], "O10": [9.21, 3.73, 0.6], "O11": [3.88, 10.45, 10.83], "O12": [6.31, 3.6, 1.46], "O13": [6.41, 7.53, 5.53], "O14": [6.54, 7.56, 8.52], "O15": [0.5, 5.66, 4.47], "O16": [7.12, 2.38, 4.03], "O17": [1.98, 0.49, 2.53], "O18": [5.91, 10.32, 7.65], "O19": [5.16, 2.23, 7.61], "O20": [4.47, 2.7, 4.84], "O21": [0.91, 3.25, 1.66], "O22": [3.81, 8.07, 4.48], "O23": [7.58, 6.4, 0.52], "O24": [3.04, 10.08, 8.18], "O25": [10.49, 3.12, 6.41], "O27": [2.08, 2.86, 7.16], "O28": [1.32, 5.77, 10.08], "O29": [1.24, 0.13, 10.64], "O30": [2.32, 5.56, 2.38], "O31": [0.62, 8.48, 9.07], "O32": [4.28, 7.53, 1.66], "O33": [9.96, 8.67, 0.13], "O34": [9.26, 7.15, 3.77], "O35": [3.01, 4.97, 5.41], "O36": [7.09, 9.36, 11.05], "O37": [10.12, 9.2, 5.36], "O38": [3.43, 4.99, 8.34], "O39": [1.02, 8.48, 3.41], "O40": [10.59, 0.78, 1.41], "O41": [9.54, 6.86, 6.42], "O42": [10.34, 6.27, 1.39], "O43": [6.2, 4.64, 9.21], "O44": [6.64, 7.87, 2.66], "O45": [0.76, 5.36, 7.54], "O46": [2.06, 0.18, 5.42], "O47": [3.86, 7.37, 7.12], "O48": [3.99, 2.22, 2.28], "O50": [5.53, 4.96, 6.51], "O51": [10.27, 1.18, 4.56], "O52": [4.52, 10.5, 5.24], "O53": [9.94, 3.45, 3.33], "O54": [8.78, 9.1, 8.23], "O55": [1.76, 8.0, 0.9], "O56": [7.46, 5.16, 3.33], "O57": [1.75, 2.77, 4.39], "O58": [8.14, 4.54, 5.93], "O59": [4.86, 5.3, 3.61], "O60": [9.33, 6.35, 9.26], "O61": [8.02, 1.84, 6.74], "O62": [7.21, 10.07, 5.2], "Sc63": [2.41, 9.3, 9.97], "Sc64": [-0.51, 10.28, 9.7], "Sc65": [5.5, 9.06, 1.16], "Sc66": [8.97, 10.24, 4.27], "Sc67": [4.52, 6.43, 5.49], "Sc68": [5.96, 5.97, 1.97], "Sc69": [2.07, 6.83, 8.05], "Sc70": [2.95, 1.16, 0.81], "Sc71": [6.18, 4.05, 4.66], "Sc72": [3.29, 4.03, 3.5], "Sc73": [1.13, 4.35, 5.8], "Sc74": [6.05, 1.68, 2.37], "Sc75": [0.22, 4.99, 2.59], "Sc76": [2.67, 7.52, 2.91], "Sc77": [10.61, 2.39, 0.14], "Sc78": [8.71, 0.01, 0.78], "Sc79": [6.15, 1.21, 5.88], "Sc80": [5.7, 9.05, 4.2], "Sc81": [7.97, 8.04, 9.79], "Sc82": [9.57, 2.03, 8.04], "Sc83": [1.81, 3.9, 9.01], "Sc84": [8.21, 3.48, 2.28], "Sc85": [0.0, 7.58, 4.84], "Sc86": [6.87, 3.59, 7.45], "Sc87": [3.03, 6.28, 0.44], "Sc88": [10.45, 8.61, 7.14], "Sc89": [0.5, 9.68, 1.9], "Sc90": [7.07, 8.9, 7.06], "Sc91": [-0.08, 7.17, 10.64], "Sc92": [8.98, 2.77, 5.13], "Sc93": [3.05, 9.26, 6.28], "Sc94": [3.29, 1.09, 4.1], "Sc95": [3.94, 3.59, 6.73], "Sc96": [4.96, 3.74, 10.55], "Sc97": [4.72, 0.54, 8.62], "Sc98": [9.77, 5.17, 7.47], "Sc99": [8.69, 7.54, 1.97], "Sc100": [8.04, 6.37, 5.0], "Sc101": [8.03, 5.01, 10.11], "Sc102": [4.94, 6.35, 8.71], "Sc103": [0.83, 1.41, 6.27], "Sc104": [0.37, 1.96, 3.13], "Cl105": [6.53, 1.42, -0.5]}}]}